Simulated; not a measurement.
{"formula": "KAgPuBr5", "space_group": "C2/c", "property": "refractive index and optical absorption", "method": {"name": "r²SCAN+rVV10 by independent particles, moved to HSE06's gap, without excitons, local fields, phonons or spin–orbit coupling", "program": "dft", "known_error": "We have no test on magnets, and in our tests on 54 other crystals with direct gaps over 1.2 eV, it missed the refractive index measured below the gap by 3% on average."}, "notes": ["Spin–orbit coupling, which is left out, splits a partly filled f shell, and may change the gap and this spectrum markedly.", "The onsets share the error of HSE06's gap. We have no test on such magnets, and in our tests on four magnetic dioxides of actinides HSE06 missed the measured gap by 0.3 eV on average.", "The remaining notes are on the crystal's structure and ground state.", "A partly filled 5f shell has several states in r²SCAN, and a calculation can end in one that is up to 0.1 eV per atom above the lowest, with another gap and another ranking of the magnetic orders.", "r²SCAN puts the filled 5f levels of plutonium too high and the empty ones too low, so the real gap may be much wider than r²SCAN's, as it was by 1.5 to 2 eV in our tests of three dioxides.", "With spin–orbit coupling a gap in r²SCAN+rVV10 is usually too narrow, so it needn't be nearer the real one than the gap without.", "r²SCAN+rVV10 can choose the wrong magnetic order, or give one to a crystal that really has none."], "caution": "Some of these results are doubtful; see the notes after them.", "structure": {"cell": {"a": 9.042, "b": 12.508, "c": 10.29, "beta": 109.75}, "sites": [["K", "4e", 0, 0.3728, 0.25], ["Ag", "4e", 0, 0.675, 0.25], ["Pu", "4a", 0, 0, 0], ["Br", "4e", 0, 0.1055, 0.25], ["Br", "8f", 0.1389, 0.1968, 0.6188], ["Br", "8f", 0.1858, 0.4322, 0.9709]], "relaxed_in": "r²SCAN+rVV10", "starting_structure": "a calculated one from the Alexandria database"}, "values": {"refractive_index_at_long_wavelengths": 1.77, "electronic_permittivity": 3.15, "refractive_index_at_589_nm": 1.81, "refractive_index_at_589_nm_by_polarisation": {"at 29° from c": 1.8, "at 49° from a": 1.81, "along b": 1.82}, "birefringence_at_long_wavelengths": 0.013, "birefringence_at_589_nm": 0.012, "abbe_number": 31, "onset_of_direct_absorption_at_1_per_μm_eV": 3.25, "onset_above_band_gap_eV": 0.05, "onset_of_direct_absorption_at_10_per_μm_eV": 5.58, "direct_absorption_at_589_nm_per_μm": 0, "efficiency_of_an_ideal_solar_cell_0.5_μm_thick_by_direct_absorption_percent": 1.8}, "ground_state": {"method": "r²SCAN+rVV10", "program": "dft", "energy_above_hull_meV_per_atom": 72, "magnetic_order": "ferromagnetic", "kind_of_order_is_decided_in_this_method": false}, "notes_on_the_results": {"notes": ["Every transition is moved up by 2.25 eV, which makes the least direct gap 3.20 eV, as in HSE06. That is also its band gap, to within 0.02 eV.", "The transition across r²SCAN+rVV10's least direct gap, at Γ, is forbidden or nearly so: its Kane energy 2|p|²/m is under 0.01 eV. The first transition at that point whose mean Kane energy is 1 eV or more lies 2.89 eV higher.", "Some polarisation reaches 1 per μm at 3.22 eV, and at 3.52 eV all of them do, a spread of 0.30 eV. The first polarisation lies at 10° from c and the last at 46° from c, 56° apart. In between, the strongest absorption falls back to 0.71 per μm, at 3.46 eV.", "Up to 10 eV, the mean ε₂, smoothed by 0.1 eV, has peaks of 0.20 at 4.1 eV, 0.45 at 4.7 eV and 2.6 at 8.0 eV.", "Sunlight (AM1.5G) offers 1.1 mA/cm² above the band gap of 3.19 eV, of which a film 500 nm thick on a mirror, with no reflection at its front, absorbs 0.7. With only the radiative loss of a perfect absorber with that gap, a film's efficiency would be 1.8%. That is as uncertain as the absorption near the edge.", "The shift exceeds the gap that it corrects, so the strength of the absorption near the edge is uncertain. Where that absorption is strong, the index is uncertain too, even at long wavelengths. In a magnet one shift for all transitions is crude, and those within an ion's own shell, which colour many such crystals, are missing. With Pu, spin–orbit coupling could lower the edge by anything from almost nothing to about 1.2 eV, and no value from this spectrum is corrected for that. If p, d or f levels of Pu form a band edge, spin–orbit coupling mixes them, which can brighten a weak or forbidden transition, though not one that parity forbids, and can shrink the spread between polarisations. r²SCAN+rVV10 misplaces the f levels of Pu, so the transitions from or to them are unreliable.", "The remaining notes are on the crystal's structure and ground state.", "The ground state's moments on plutonium are the spins alone, without the orbital moments that spin–orbit coupling brings. The real moments on plutonium, and their order, may be quite different, or they may vanish.", "The magnetic order is undecided, since the lowest states are too close to rank with confidence."]}, "run_times": {"this_property": ["HSE06 single point with band energies (16 atoms, 18 k-points, bands at 7 k-points, spin-polarised): 13 min on 16 vCPUs (Intel Xeon).", "HSE06 single point with band energies (16 atoms, 18 k-points, bands at 7 k-points, spin-polarised): 6.4 min on 32 vCPUs (Intel Xeon).", "PBEsol+U single point, 2 runs (16 atoms, 9 k-points, spin-polarised): 41 s to 2.3 min each on 4 vCPUs (Intel Xeon).", "PBEsol+U search for the lowest filling of the orbitals (16 atoms, 9 k-points, spin-polarised, light settings): 3.9 min on 4 vCPUs (Intel Xeon).", "r²SCAN+rVV10 single point with independent-particle optics, 2 runs (16 atoms, 96 k-points, spin-polarised): 3.8 min (1 k-point for the optics, 51 empty bands) and 22 min (118 empty bands, k·p interpolation between the k-points) on 16 vCPUs (Intel Xeon).", "Together these used 14 vCPU-hours."]}}